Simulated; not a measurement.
{"series": "Bi through openings in monolayer InSe", "what_changes": "the opening", "about": "These values are gathered from the members' own records, and the series may have further members that aren't given here. A pair of members is compared in the methods that have both. The methods disagree on it if two put it in opposite orders, each by more than any stated margin, and it's otherwise too close to tell if one is within that margin. Signs are counted likewise. A percentage is null where the mean size is within the margin. Agreement between methods doesn't show that they're right.", "quantities": [{"quantity": "the barrier for one neutral atom to pass through, from where it lands on the upper face (0 where it falls into the opening; a low one can hide a deep trap, as it leaves out the energy to get away), in eV", "methods_and_checks": ["Plane-wave PAW DFT in our DFT code, on a neutral, free-standing sheet. r²SCAN+rVV10 (in TaS₂ and NbS₂, rev-vdW-DF2) relaxed the minima and paths, which the learned potential PET-MAD-S 1.6 proposed, and the other functionals are single points at its structures. The barriers are unchecked, as we found no measured one for a metal's passage through a known opening. Against related measurements, mostly on supported sheets or bulk crystals, r²SCAN+rVV10 missed two of our marks. Taking a top under the free atom's energy plus 0.3 eV as passable, it gave 4 of 5 reported outcomes (3 of them inferred with DFT's help), but not the only one that was blocked, Au at bilayer silica. For K on graphene it gave a binding 46% (0.46 eV) stronger, and a height just over 7% lower, than those on graphite, against marks of 25% and 7%. It met our marks on 6 bond lengths in graphene's holes (1.2% off on average; 4 are EXAFS fits of N-doped carbon powders) and on adatoms' sites and magnetism (5 of 6 right, but not Co's site). The search can miss a lower path or minimum. A second one, with other random starts and twice the effort, moved 5 of 58 random cases' barriers by over 0.1 eV: one down by 0.4 eV (53%), and four up by 8 to 14%. Another learned potential led DFT to a barrier over 0.1 eV lower in 2 of 27 (by 4 to 5%), and to such a deeper minimum in 1 of 28 (by 7% of its binding). Cells about twice as large moved 10 barriers by 0.05 eV on average (1.5% of their mean, but 45% of the smallest), and their binding energies by up to 7%, though the cases that depend most on the k-mesh weren't among them. In 4 cases VASP, on the same structures, differed by up to 0.02 eV in the barrier (at most 8%) and up to 0.13 eV in the binding energy (29% of that one)."], "members": [{"member": "no defect", "note": "In r²SCAN+rVV10 the cell's moment is 3 μB at the upper landing and 1 at the top, so the barrier assumes that the spin changes freely on the way.", "r²SCAN+rVV10": 1.69, "HSE06+rVV10": 1.43, "rev-vdW-DF2": 1.31, "RPBE": 1.92}, {"member": "one Se vacancy in the upper face", "note": "On the way from below the atom meets a trap, out of which it has to climb about 1.8 eV in r²SCAN+rVV10, more than the barrier from that side. The path crosses the sheet about 5.2 Å from the defect's middle, and so beside the opening. The finer k-mesh moved r²SCAN+rVV10's barrier from 3.13 to 3.38 eV, so it probably depends on the cell's size too.", "r²SCAN+rVV10": 3.38, "HSE06+rVV10": 3.32, "rev-vdW-DF2": 2.92, "RPBE": 2.89}], "agreement": {"margin": 0.1, "all methods": {"on_each_member's_sign": {"agree": 2, "disagree": 0}, "on_each_pair's_order": {"agree": 1, "disagree": 0}}, "HSE06+rVV10 against r²SCAN+rVV10": {"on_each_member's_sign": {"agree": 2, "disagree": 0}, "on_each_pair's_order": {"agree": 1, "disagree": 0}, "mean_difference": -0.16, "mean_absolute_difference_as_percent_of_the_mean_size": 6.3, "mean_absolute_difference_in_changes_between_members_as_percent_of_their_mean_size": 11.8}, "rev-vdW-DF2 against r²SCAN+rVV10": {"on_each_member's_sign": {"agree": 2, "disagree": 0}, "on_each_pair's_order": {"agree": 1, "disagree": 0}, "mean_difference": -0.42, "mean_absolute_difference_as_percent_of_the_mean_size": 16.6, "mean_absolute_difference_in_changes_between_members_as_percent_of_their_mean_size": 4.7}, "RPBE against r²SCAN+rVV10": {"on_each_member's_sign": {"agree": 2, "disagree": 0}, "on_each_pair's_order": {"agree": 1, "disagree": 0}, "mean_difference": -0.13, "mean_absolute_difference_as_percent_of_the_mean_size": 14.2, "mean_absolute_difference_in_changes_between_members_as_percent_of_their_mean_size": 42.6}}}, {"quantity": "the atom's binding energy in the deepest minimum that was found at the opening with the sheet's atoms in their places, from the free atom (positive where it binds), in eV", "methods_and_checks": ["Plane-wave PAW DFT in our DFT code, on a neutral, free-standing sheet. r²SCAN+rVV10 (in TaS₂ and NbS₂, rev-vdW-DF2) relaxed the minima and paths, which the learned potential PET-MAD-S 1.6 proposed, and the other functionals are single points at its structures. The barriers are unchecked, as we found no measured one for a metal's passage through a known opening. Against related measurements, mostly on supported sheets or bulk crystals, r²SCAN+rVV10 missed two of our marks. Taking a top under the free atom's energy plus 0.3 eV as passable, it gave 4 of 5 reported outcomes (3 of them inferred with DFT's help), but not the only one that was blocked, Au at bilayer silica. For K on graphene it gave a binding 46% (0.46 eV) stronger, and a height just over 7% lower, than those on graphite, against marks of 25% and 7%. It met our marks on 6 bond lengths in graphene's holes (1.2% off on average; 4 are EXAFS fits of N-doped carbon powders) and on adatoms' sites and magnetism (5 of 6 right, but not Co's site). The search can miss a lower path or minimum. A second one, with other random starts and twice the effort, moved 5 of 58 random cases' barriers by over 0.1 eV: one down by 0.4 eV (53%), and four up by 8 to 14%. Another learned potential led DFT to a barrier over 0.1 eV lower in 2 of 27 (by 4 to 5%), and to such a deeper minimum in 1 of 28 (by 7% of its binding). Cells about twice as large moved 10 barriers by 0.05 eV on average (1.5% of their mean, but 45% of the smallest), and their binding energies by up to 7%, though the cases that depend most on the k-mesh weren't among them. In 4 cases VASP, on the same structures, differed by up to 0.02 eV in the barrier (at most 8%) and up to 0.13 eV in the binding energy (29% of that one)."], "members": [{"member": "no defect", "r²SCAN+rVV10": 0.27, "HSE06+rVV10": 0.33, "rev-vdW-DF2": 0.36, "RPBE": -0.05}, {"member": "one Se vacancy in the upper face", "note": "The path crosses the sheet about 5.2 Å from the defect's middle, and so beside the opening. The finer k-mesh moved r²SCAN+rVV10's barrier from 3.13 to 3.38 eV, so it probably depends on the cell's size too.", "r²SCAN+rVV10": 2.56, "HSE06+rVV10": 2.77, "rev-vdW-DF2": 2.49, "RPBE": 1.64}], "agreement": {"margin": 0.1, "all methods": {"on_each_member's_sign": {"agree": 1, "disagree": 0, "too_close_to_tell": 1}, "on_each_pair's_order": {"agree": 1, "disagree": 0}}, "HSE06+rVV10 against r²SCAN+rVV10": {"on_each_member's_sign": {"agree": 2, "disagree": 0}, "on_each_pair's_order": {"agree": 1, "disagree": 0}, "mean_difference": 0.135, "mean_absolute_difference_as_percent_of_the_mean_size": 9.5, "mean_absolute_difference_in_changes_between_members_as_percent_of_their_mean_size": 6.6}, "rev-vdW-DF2 against r²SCAN+rVV10": {"on_each_member's_sign": {"agree": 2, "disagree": 0}, "on_each_pair's_order": {"agree": 1, "disagree": 0}, "mean_difference": 0.01, "mean_absolute_difference_as_percent_of_the_mean_size": 5.7, "mean_absolute_difference_in_changes_between_members_as_percent_of_their_mean_size": 7.0}, "RPBE against r²SCAN+rVV10": {"on_each_member's_sign": {"agree": 1, "disagree": 0, "too_close_to_tell": 1}, "on_each_pair's_order": {"agree": 1, "disagree": 0}, "mean_difference": -0.62, "mean_absolute_difference_as_percent_of_the_mean_size": 43.8, "mean_absolute_difference_in_changes_between_members_as_percent_of_their_mean_size": 26.2}}}]}